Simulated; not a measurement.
{"title": "A matched pair for the selective deposition of HfO₂: HfCl₄, with BuSH as the inhibitor, on Cu(100) and on SiO₂", "precursor": "HfCl₄ [hafnium tetrachloride]", "inhibitor": "BuSH [butanethiol]", "series": ["Selective deposition: HfCl₄ [hafnium tetrachloride], after BuSH [butanethiol], on two surfaces. The first is each member in turn, and the second is amorphous SiO₂ with 4.1 OH per nm²"], "method": "Plane-wave PAW DFT, on periodic slabs. Learned potentials quenched any glass and proposed the poses and paths, and r²SCAN+rVV10 refined the lowest, so it gives the structures, bond lengths and charges. The other functionals' energies are single points on those structures, with hybrids only where the slab has a gap. A lower pose or path may exist, and only a few sorts of first reaction were searched. On a layer those were up to three sorts at what is left of the surface, and one attack on the inhibitor.", "known_errors": "Such calculations failed our test of whether they predict a measured selectivity. A kinetic rule, which we fixed beforehand, turned their energies into a call of growth on one surface, on the other, or with no selectivity. It was right for 22 of 50 published cases (44%), where always saying “no selectivity” is right for 25. Of the 25 selective cases it got 6 and had 3 backwards, and it called 9 of the other 25 selective. Where all the functionals agreed it was right for 19 of 38. On 24 further cases it got 11, as does that same guess. This tests the slabs, the energies and that rule together, and says nothing of any one energy's accuracy. The simpler comparisons of rates that are given here weren't tested themselves, and neither they nor the methods' agreement should be read as a forecast of whether or where a film grows. Each surface is one small, ideal patch, which is taken to stay as it is. A rate is that of the most reactive site that was found, however scarce, so a face with few such sites can seem as reactive as one with many. Steps, grain boundaries, dirt, later reactions, the precursor's decomposition in the gas and the growth of nuclei are left out, so a ratio of first steps' rates isn't a film's selectivity. This method's transition states missed our check against measurements: r²SCAN+rVV10 put 18 of 19, mostly of small molecules on silicon and metals, lower against the gas than experiments do, and was off by 0.38 eV on average (76% of their mean size, or 3.7 decades in a rate at 250 °C), and rev-vdW-DF2 by 0.30 eV (59%). A second check judged r²SCAN+rVV10's mean errors by pass marks that we fixed beforehand. Its measurements are mostly of small molecules, and its desorptions mostly of weakly bound ones, near 200 K. The 55 free-energy barriers to desorption from metals were 22% off, mostly too high, which passes, but is no better than guessing one value for all (rev-vdW-DF2 was 30% off, mostly too low, and misses). Without Au and Ag r²SCAN+rVV10's error is 32%, which would miss. The 31 on bare oxides and graphite were 18% off, which passes (rev-vdW-DF2 was 29% off, and misses). The 20 prefactors of desorption were 1.5 decades off, mostly too high, which only just passes, but is no better than guessing one value for all. The 16 free-energy barriers to a first reaction on metals were 26% off, mostly too low, which misses (rev-vdW-DF2 was 26% off, mostly too low, and misses). The 14 free-energy barriers to a layer's decomposition on metals were 51% off, mostly too high, which misses, and is no better than guessing one value for all (rev-vdW-DF2 was 50% off, and misses). The worst was four times too high, in a perfect layer that left its fragments no free site, and 3 more layers gave no value. The 10 chances that a precursor reacts at a collision were 4.2 decades off, too high in 8, which misses, and is no better than guessing one value for all (rev-vdW-DF2 was 4.0 decades off, too high in 8, and misses). About half of those references are our estimates from the dose that saturates a face, whereas the calculation is for its best site. The 12 chances that H₂ or CH₄ reacts at a collision with a metal were 1.6 decades off, too high in 12, which passes (rev-vdW-DF2 was 1.0 decades off, too high in 10, and passes). The 43 full layers' densities were 27% off, which misses. On metals the outcome was right for 42 of 43 molecules that react on heating, and 18 of 27 that leave whole, which misses. Another 5 of its slowest cases hadn't ended. No rate was checked for a precursor of Mo, Ru or Hf, on a native oxide, or for any precursor on a layer. The SiO₂ slab isn't in its lowest form. The values here count from the slab as it was prepared, unless they say otherwise.", "definitions": "Energies are electronic ones, in eV, with no zero-point term. A binding energy, a top and a reaction energy count from the surface and the molecule apart, and are negative where they lie lower. A reaction's top is its highest saddle, or what stands in for one, and its products may lie higher still. Its barrier is that top above the whole molecule's bound state, as it's given. No barrier was searched between that state and the gas or a path's start, so the desorption barrier is taken as the binding's size. A reaction's values are those of the site where its path was followed, and its product may lie lower at another. A table of the fastest reaction's rates takes each method's own fastest at each temperature. But on a layer each reaction's way in from the gas was followed too, and gives the top where it's the harder step. A layer's loss counts from the intact layer, with any co-reactant apart. It's that of one of the better-held molecules, so a weaker one may go sooner, and the last ones later. A method that has no value for it is given r²SCAN+rVV10's in the fates. Those and the uptakes are a freshly dosed layer's, before any co-reactant. A star marks what is bound to the surface, and ·H a molecule or ligand that has taken up a hydrogen.", "rates": {"about": "Rates are by transition-state theory, from each named method's energies on r²SCAN+rVV10's structures, with a value for each temperature. The spread is the range of the methods' logarithms. rev-vdW-DF2 and optB88-vdW are close kin, so their agreement shows little. Gases are ideal, with their translation, rigid rotation, symmetry number and spin. Calculated vibrations are r²SCAN+rVV10's harmonic ones, of the whole molecule and of the surface's light atoms that it engages. A small imaginary one counts as real, and any under 50 cm⁻¹ is raised to that. Vibrations from the clean face are r²SCAN+rVV10's harmonic ones for the same sort of state without the inhibitor, so they leave out any entropy that crowding takes. Estimated vibrations come from a rule of ours, which turns a gas's rigid motions into soft vibrations and is fitted to calculated ones, so their prefactors are only typical ones. On 919 calculated states, most of them outside that fit, it misses the free energy's thermal part by 12% on average (about 13-fold in a rate at 280 °C), and by far more with bulky ligands, so it's shifted to match a like calculated state where there is one. Every site is taken to cover 0.2 nm², to match the calculated one, to ignore its neighbours and to trap each molecule that strikes it while it's empty. Desorption follows from that by detailed balance. “At once” marks a constant over kT/h, about 10¹³ s⁻¹, where this theory fails and no spread is given. A reaction's rate is how fast an unreacted site is converted for good, if that were its only reaction. A product can fall back until its by-product leaves, or until a further step uses it up, which is assumed to take a second. Only the time that a site spends unreacted is counted, so a rate can exceed that step's. A layer's group that leaves as a molecule counts as lost only once it's in the gas. An H atom that splits off an arriving molecule on a metal is assumed not to return. The rate includes the wait for a molecule, so it can't exceed the collisions, and methods that all reach that limit may still differ on the barrier. Tunnelling, other conformers and a weakly bound molecule's free gliding are left out, so the spread isn't the whole error. These are single steps on an ideal face, and not rates of growth.", "celsius": [150, 250, 350], "pressures_Pa": {"precursor": 10, "inhibitor": 100}}, "surfaces": {"Cu(100)": {"is": "bare Cu(100)", "work_function_eV": {"r²SCAN+rVV10": 4.66}}, "SiO₂": {"is": "amorphous SiO₂ with 4.1 OH per nm²", "note": "This is one patch of 1.5 nm² of one glass, whose sites differ from each other and from other patches'. It has strained small rings, and hollows about 5 Å deep.", "slab's_band_edges_from_the_vacuum_eV": {"r²SCAN+rVV10": {"highest_filled": -8.15, "lowest_empty": -1.93}, "HSE06-D3(BJ)": {"highest_filled": -9.09, "lowest_empty": -1.75}}}}, "precursor_on_the_clean_surfaces": {"Cu(100)": {"whole_molecule": {"held_by": "5 bonds between its Hf and the face's Cu and 4 bonds between its Cl and the face's Cu", "shortest_distances_Å": {"its Hf to the face's Cu": 2.42, "its Cl to the face's Cu": 2.42}, "its_most_stretched_bond": "Hf–Cl, by 7%", "bader_charge_of_the_bound_molecule_e": -0.44, "binding_energy_eV": {"r²SCAN+rVV10": -1.71, "rev-vdW-DF2": -1.09, "optB88-vdW": -1.16, "spread": "0.62 eV (36%)"}, "vibrations": "calculated", "desorption": {"log10_prefactor_per_second_at_250_C": 17.0, "log10_rate_constant_per_second": {"r²SCAN+rVV10": [-2.1, 1.6, 4.1], "rev-vdW-DF2": [5.3, 7.6, 9.1], "optB88-vdW": [4.5, 6.9, 8.5], "spread": [7.4, 6.0, 5.0]}}}, "fastest_reaction_by_r²SCAN+rVV10_at_250_C": {"equation": "HfCl₄ → HfCl₃* + Cl*", "doubts": ["Some of these results are doubtful; see the notes after them."], "sort": "scission of its Hf–Cl bond", "lengths_at_its_top_Å": {"Hf–Cl, parting": 3.28}, "bader_charge_of_the_gas's_atoms_at_its_end_e": -0.3, "reaction_energy_eV": {"r²SCAN+rVV10": -1.44, "rev-vdW-DF2": -0.89, "optB88-vdW": -0.94, "spread": "0.55 eV (38%)"}, "vibrations": "calculated", "log10_prefactor_per_second_at_250_C": 13.5, "notes_on_the_results": {"doubts": ["By r²SCAN+rVV10 at 250 °C its product mostly falls back, so its rate rests on the assumed further step, and would be higher if that is quicker, as when its parts move apart on the metal or one of them desorbs."]}}}, "SiO₂": {"cell": "1.45 nm², 101 atoms before the gas, 1×1 k-points and 540 eV", "whole_molecule": {"held_by": "2 bonds between its Hf and the face's O and 2 hydrogen bonds between its Cl and the face's H", "shortest_distances_Å": {"its Hf to the face's O": 2.32, "its Cl to the face's H": 2.36}, "its_most_stretched_bond": "Hf–Cl, by 6%", "bader_charge_of_the_bound_molecule_e": -0.04, "binding_energy_eV": {"r²SCAN+rVV10": -1.32, "rev-vdW-DF2": -1.03, "optB88-vdW": -1.28, "HSE06-D3(BJ)": -1.36, "ωB97M-V": -1.44, "spread": "0.41 eV (31%)"}, "vibrations": "calculated", "desorption": {"log10_prefactor_per_second_at_250_C": 17.4, "log10_rate_constant_per_second": {"r²SCAN+rVV10": [3.0, 5.7, 7.6], "rev-vdW-DF2": [6.4, 8.5, 9.9], "optB88-vdW": [3.5, 6.2, 8.0], "HSE06-D3(BJ)": [2.5, 5.4, 7.3], "ωB97M-V": [1.6, 4.6, 6.7], "spread": [4.8, 3.9, 3.2]}}}, "fastest_reaction_by_r²SCAN+rVV10_at_250_C": {"equation": "O–H* + HfCl₄ → O–HfCl₃* + HCl", "sort": "exchange of its Cl with the face's O–H", "lengths_at_its_top_Å": {"O–H, parting": 1.39, "H–Cl, forming": 1.43, "Hf–O, forming": 2.1}, "reaction_energy_with_the_by_product_in_the_gas_eV": {"r²SCAN+rVV10": -0.56, "rev-vdW-DF2": -0.43, "optB88-vdW": -0.59, "HSE06-D3(BJ)": -0.66, "ωB97M-V": -0.67, "spread": "0.24 eV (43%)"}, "desorption_barrier_of_the_by_product_eV": {"r²SCAN+rVV10": 0.5, "rev-vdW-DF2": 0.4, "optB88-vdW": 0.49, "HSE06-D3(BJ)": 0.43, "ωB97M-V": 0.49, "spread": "0.10 eV (20%)"}, "vibrations": "calculated", "log10_prefactor_per_second_at_250_C": 12.5}}}, "inhibitor_on_the_clean_surfaces": {"Cu(100)": {"whole_molecule": {"held_by": "1 bond between its S and the face's Cu", "shortest_distances_Å": {"its S to the face's Cu": 2.3}, "bader_charge_of_the_bound_molecule_e": 0.03, "binding_energy_eV": {"r²SCAN+rVV10": -1.25, "rev-vdW-DF2": -0.99, "optB88-vdW": -1.08, "spread": "0.26 eV (21%)"}, "vibrations": "calculated", "desorption": {"log10_prefactor_per_second_at_250_C": 17.3, "log10_rate_constant_per_second": {"r²SCAN+rVV10": [3.2, 5.9, 7.8], "rev-vdW-DF2": [6.3, 8.4, 9.8], "optB88-vdW": [5.2, 7.5, 9.1], "spread": [3.1, 2.5, 2.0]}}}, "fastest_reaction_by_r²SCAN+rVV10_at_250_C": {"equation": "BuSH → SBu* + H*, by S–H scission", "doubts": ["Some of these results are doubtful; see the notes after them."], "sort": "scission of its S–H bond", "lengths_at_its_top_Å": {"S–H, parting": 1.65}, "bader_charge_of_the_gas's_atoms_at_its_end_e": -0.73, "vibrations": "calculated", "log10_prefactor_per_second_at_250_C": 13.1, "notes_on_the_results": {"doubts": ["Its reaction energy is that of a lower form of the product, to which no way was calculated."]}}, "other_reactions": [{"equation": "BuSH → SH* + C₄H₉*", "doubts": ["Some of these results are doubtful; see the notes after them."], "notes_on_the_results": {"doubts": ["Its reaction energy is that of a lower form of the product, to which no way was calculated."]}}]}, "SiO₂": {"cell": "1.45 nm², 101 atoms before the gas, 1×1 k-points and 540 eV", "whole_molecule": {"held_by": "2 hydrogen bonds between its S and the face's H", "shortest_distances_Å": {"its S to the face's H": 2.17}, "bader_charge_of_the_bound_molecule_e": 0.09, "binding_energy_eV": {"r²SCAN+rVV10": -0.94, "rev-vdW-DF2": -0.9, "optB88-vdW": -1.14, "HSE06-D3(BJ)": -1.03, "ωB97M-V": -0.94, "spread": "0.24 eV (26%)"}, "vibrations": "calculated", "desorption": {"log10_prefactor_per_second_at_250_C": 17.4, "log10_rate_constant_per_second": {"r²SCAN+rVV10": [7.6, 9.5, 10.8], "rev-vdW-DF2": [8.1, 9.9, 11.1], "optB88-vdW": [5.2, 7.5, 9.1], "HSE06-D3(BJ)": [6.5, 8.6, 10.0], "ωB97M-V": [7.6, 9.5, 10.8], "spread": [2.9, 2.4, 2.0]}}}, "fastest_reaction_by_r²SCAN+rVV10_at_250_C": {"equation": "OH* + BuSH → SBu* + H₂O", "sort": "condensation of its S–H with the face's O–H group", "lengths_at_its_top_Å": {"S–H, parting": 1.68, "Si–O, parting": 1.74, "H–O, forming": 1.16, "Si–S, forming": 2.47}, "desorption_barrier_of_the_by_product_eV": {"r²SCAN+rVV10": 0.2, "rev-vdW-DF2": 0.06, "optB88-vdW": 0.13, "HSE06-D3(BJ)": 0.06, "ωB97M-V": 0.17, "spread": "0.14 eV (70%)"}, "vibrations": "calculated", "log10_prefactor_per_second_at_250_C": 11.9}, "other_reactions": [{"equation": "BuSH → SBu* + H*, by S–H scission, opening one of the face's Si–O bonds", "notes_on_the_results": {"doubts": ["At 250 °C its product mostly falls back.", "A path with a saddle 0.12 eV lower was passed over, for its poorer product or its other stages."]}}]}}, "inhibitor_layers": {"Cu(100)": {"form": "a layer of C₄H₉S from BuSH, held by S–Cu bonds (BuSH → C₄H₉S* + ½ H₂)", "molecules_in_the_cell": 6, "molecules_per_nm2": 5.9, "height_Å": 7.5, "bonds_to_the_face": {"S–Cu": {"for_each_molecule": 3.7, "mean_Å": 2.34}}, "share_of_the_face_hidden_from_above": 1.0, "widest_opening_from_above_Å": 0.0, "widest_opening_with_one_missing_Å": 1.7, "energy_of_adding_the_first_eV": {"r²SCAN+rVV10": -2.09, "rev-vdW-DF2": -1.68, "optB88-vdW": -1.7, "spread": "0.41 eV (20%)"}, "loss_by_heat": {"equation": "C₄H₉S* → C₄H₉* + S*", "doubts": ["Some of these results are doubtful; see the notes after them."], "reaction_energy_eV": {"r²SCAN+rVV10": 0.3, "rev-vdW-DF2": 0.44, "optB88-vdW": 0.5, "spread": "0.20 eV (67%)"}, "vibrations": "calculated and estimated", "log10_rate_of_crossing_its_top_per_molecule_per_second": {"r²SCAN+rVV10": [4.6, 6.3, 7.4], "rev-vdW-DF2": [3.3, 5.3, 6.6], "optB88-vdW": [3.3, 5.2, 6.6], "spread": [1.3, 1.1, 0.8]}, "notes_on_the_results": {"doubts": ["By r²SCAN+rVV10 at 250 °C its product mostly falls back, so its rate of crossing is an upper limit on its decomposing by this path.", "In C₄H₉S* → C₄H₉* + S* nothing was followed to the gas. Its products were reached by no joined path, and may still lie far above their lowest places. So the molecule may decompose nearly as fast as it crosses that top.", "Its reaction energy is that of a lower form of the product, to which no way was calculated.", "The layer is crowded, in that its weakest molecule gains 0.6 eV less than a lone one in r²SCAN+rVV10. Any one molecule's loss can relieve that, so a fast loss may only thin the layer."]}}}, "SiO₂": {"form": "a layer of C₄H₉S from BuSH, held by S–Si bonds, in place of some of the face's OH (BuSH + OH* → C₄H₉S* + H₂O)", "molecules_in_the_cell": 5, "molecules_per_nm2": 3.4, "height_Å": 3.5, "bonds_to_the_face": {"S–Si": {"for_each_molecule": 1.0, "mean_Å": 2.11}}, "share_of_the_face_hidden_from_above": 0.94, "widest_opening_from_above_Å": 1.6, "widest_opening_with_one_missing_Å": 2.4, "face's_protons_left_in_the_cell": {"O–H": 1}, "energy_of_adding_the_first_eV": {"r²SCAN+rVV10": 0.24, "rev-vdW-DF2": 0.19, "optB88-vdW": 0.06, "HSE06-D3(BJ)": 0.06, "ωB97M-V": 0.2, "spread": "0.18 eV (75%)"}, "notes_on_the_results": {"doubts": ["By r²SCAN+rVV10 this form wouldn't be taken up in 100 s at 100 Pa and then stay for a second, between 100 and 300 °C, so the layer may not form.", "At 200 °C, with the inhibitor at 100 Pa and what it gives off at 0.1 Pa, this layer's free energy is about 1.7 eV a cell above that of the clean face, by r²SCAN+rVV10 and a lone molecule's thermal terms. So it would fill only with more of the inhibitor, or less of that gas."]}}}, "precursor_on_a_full_layer": {"Cu(100)": {"note": "These take the layer as given, though r²SCAN+rVV10 doesn't show it to stay at 150 or 250 or 350 °C.", "whole_molecule": {"held_by": "no bond or hydrogen bond, going by distances", "shortest_distances_Å": {"its Hf to an inhibitor's H": 2.85}, "height_of_its_Hf_above_the_undisturbed_layer's_highest_heavy_atom_Å": 3.2, "bader_charge_of_the_bound_molecule_e": -0.05, "binding_energy_eV": {"r²SCAN+rVV10": -0.34, "rev-vdW-DF2": -0.29, "optB88-vdW": -0.45, "spread": "0.16 eV (47%)"}, "vibrations": "estimated", "desorption": {"log10_rate_constant_per_second": {"r²SCAN+rVV10": ["at once", "at once", "at once"], "rev-vdW-DF2": ["at once", "at once", "at once"], "optB88-vdW": [12.4, "at once", "at once"]}}}, "other_reactions": [{"equation": "HfCl₄ → HfCl₃* + Cl*", "doubts": ["Some of these results are doubtful; see the notes after them."], "notes_on_the_results": {"doubts": ["At 250 °C its product mostly falls back.", "The search moved inhibitors by up to 1.6 Å across the face, and the energies include that. No barrier to those moves was calculated, so the layer may block more than this shows.", "Other bonds changed too, or an inhibitor was pushed up, and the energies include that."]}}]}, "SiO₂": "It wasn't calculated, since this layer isn't shown to stay at any of these temperatures, by any of the methods."}, "precursor_on_a_layer_with_one_molecule_missing": {"Cu(100)": {"note": "These take the layer as given, though r²SCAN+rVV10 doesn't show it to stay at 150 or 250 or 350 °C.", "not_searched": ["The products of scission of its Hf–Cl bond didn't keep their bonds as DFT relaxed them."], "whole_molecule": {"held_by": "no bond or hydrogen bond, going by distances", "shortest_distances_Å": {"its Cl to an inhibitor's H": 2.93}, "height_of_its_Hf_above_the_undisturbed_layer's_highest_heavy_atom_Å": 2.0, "bader_charge_of_the_bound_molecule_e": -0.07, "binding_energy_eV": {"r²SCAN+rVV10": -0.44, "rev-vdW-DF2": -0.39, "optB88-vdW": -0.59, "spread": "0.20 eV (45%)"}, "vibrations": "estimated", "desorption": {"log10_rate_constant_per_second": {"r²SCAN+rVV10": [12.6, "at once", "at once"], "rev-vdW-DF2": ["at once", "at once", "at once"], "optB88-vdW": [10.8, 11.9, 12.6]}}}, "notes_on_the_results": {"doubts": ["The search met a form of the layer that lies 0.16 eV below the one that it was given, and its energies count from that."]}}, "SiO₂": "It wasn't calculated, since this layer isn't shown to stay at any of these temperatures, by any of the methods."}, "comparison": {"about": "These are calculated steps on ideal slabs, and no forecast of whether or where a film grows, even where the methods agree. A rule that we built on such steps called 22 of 50 published cases of selective deposition rightly (44%), where always saying “no selectivity” gets 25. What follows comes from the same states as the rates above. The precursor's uptake is how often an empty site gains it for at least a second. Where the bound molecule stays that long, every collision is assumed to count, less any that a calculated saddle before that state turns back. Otherwise it's the collisions times the chance of its likeliest reaction that leaves its central atom there. It has a range where a product can fall back or carry that atom off, or where the whole molecule, if it ignored its neighbours, would fill most sites but leaves within a second, as the further step that uses that state up takes a second or no time. Where r²SCAN+rVV10 has a by-product leave within that second, its calculated exit is the further step, and gives no range. By our own criterion the inhibitor stays where a lone molecule takes the layer's form within 100 s at 100 Pa, and then can't return to the gas within a second. A form that loses an H to a metal, or an acidic one to a bare metallic nitride's N or a metal's adsorbed O (whose hop to the metal is assumed), stays instead unless it's over 0.2 eV uphill in free energy, with that H adsorbed or gone as H₂ at 0.1 Pa, and always where we lack the H's energy. The layer is then taken to be complete, unless heat removes one of its molecules, or takes one over the top of a scission on a metal (other than a β hydrogen's), within a second, which may only thin it, and the precursor then has no rate. Nor has it where a form that wouldn't last crosses such a top, or loses one of two fragments other than H, sooner than it returns to the gas. Otherwise, where no form stays the surface is taken to be clean, though a few molecules may still break there, and where only another form does, whose layer wasn't calculated, the precursor has no rate. A layer is full by our own cut-off on what a further molecule gains, and a missing molecule's site is as it was before the inhibitor came. Further bonds, cross-links and reactions of a molecule's leftover ligands are left out, and only a few sorts of loss were searched. A form that has given off a by-product is assumed not to return, though on a hydroxylated oxide it might, by taking a neighbouring OH's proton.", "the_inhibitor's_fate": {"Cu(100)": {"r²SCAN+rVV10": ["thins or decomposes", "thins or decomposes", "thins or decomposes"], "rev-vdW-DF2": ["thins or decomposes", "thins or decomposes", "thins or decomposes"], "optB88-vdW": ["thins or decomposes", "thins or decomposes", "thins or decomposes"]}, "SiO₂": {"r²SCAN+rVV10": ["reacts too slowly to stay", "reacts too slowly to stay", "reacts too slowly to stay"], "rev-vdW-DF2": ["reacts too slowly to stay", "reacts too slowly to stay", "reacts too slowly to stay"], "optB88-vdW": ["reacts too slowly to stay", "reacts too slowly to stay", "reacts too slowly to stay"], "HSE06-D3(BJ)": ["reacts too slowly to stay", "reacts too slowly to stay", "reacts too slowly to stay"], "ωB97M-V": ["reacts too slowly to stay", "reacts too slowly to stay", "reacts too slowly to stay"]}}, "log10_of_the_precursor's_uptake_on_Cu(100)_over_that_on_SiO₂": {"without the inhibitor": {"r²SCAN+rVV10": [0.0, "-3.1 to 0.0", "-5.1 to 0.0"], "rev-vdW-DF2": ["-6.5 to 0.1", "-7.9 to 0.4", "-8.5 to 1.0"], "optB88-vdW": ["-5.9 to 0.0", "-7.8 to 0.0", "-9.0 to 0.1"], "spread": [6.5, 4.8, 3.9]}}, "at_250_C": {"the inhibitor": "By r²SCAN+rVV10, on Cu(100) the inhibitor thins or decomposes, and on SiO₂ it reacts too slowly to stay. On Cu(100) heat breaks up a better-held molecule of the layer in very roughly 10^-6 s (C₄H₉S* → C₄H₉* + S*, +0.3 eV), though its fragments may rejoin. What that leaves can differ from the calculated gap.", "without the inhibitor": "By r²SCAN+rVV10, on Cu(100) the precursor is taken up by reacting (HfCl₄ → HfCl₃* + Cl*), at about 10^1 s⁻¹, or at about 10^4 s⁻¹ if the whole molecule, which fills most sites but leaves within a second, is used up at once. On Cu(100) that uptake is an empty site's, but most sites hold the whole molecule, and so react at about 10^-1 s⁻¹. On SiO₂ the precursor is taken up by reacting (O–H* + HfCl₄ → O–HfCl₃* + HCl), at about 10^4 s⁻¹. Its calculated uptake is left undecided between the two by all 3 methods. It's over 1 s⁻¹ on both by r²SCAN+rVV10."}}, "run_times": {"about": "Measured hours of all the calculations that this pair draws on, most of which other records share. A card is a GPU.", "programs": ["dft", "dft", "PET-MAD-S 1.6.0", "simple-dftd3 1.7"], "r²SCAN+rVV10": {"core_hours": 1245.19}, "rev-vdW-DF2": {"core_hours": 130.56}, "optB88-vdW": {"core_hours": 108.44}, "HSE06-D3(BJ)": {"core_hours": 0.25, "card_hours": 0.11}, "ωB97M-V": {"core_hours": 0.73, "card_hours": 0.2}, "searches, and other runs": {"core_hours": 452.42, "card_hours": 0.2}}}